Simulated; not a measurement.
{"formula": "Ta4AlC3", "space_group": "P6_3/mmc", "property": "the elastic constants, and the bulk, shear and Young's moduli", "method": {"name": "small strains, starting from the crystal as relaxed in optB88-vdW", "program": "VASP 6.6.1", "run_in": "optB88-vdW", "as_run": ["VASP strained the relaxed crystal, in optB88-vdW."], "in_general": "The cell is strained slightly along each independent direction, its atoms are relaxed, and the elastic constants are read from the stresses, in the ground state's own method and magnetic order. The moduli are Hill's means for a dense polycrystal at 0 K. They say how a perfect crystal gives at first, and nothing of when it yields or breaks. Our DFT code, VASP or ABINIT gives the forces and stresses, and our own scripts fit the constants to them. Outside our DFT code they also relax the atoms, and they correct VASP's stress for its cutoff.", "caveats": ["Two forms have this group. This is α, of the Ti₄AlN₃ type, and β is calculated apart."]}, "notes": ["VASP strained the relaxed crystal, in optB88-vdW."], "caution": "Some of these results are doubtful; see the notes after them.", "structure": {"cell": {"a": 3.14, "c": 24.205}, "sites": [["Ta", "4e", 0, 0, 0.1577], ["Ta", "4f", "1/3", "2/3", 0.0553], ["Al", "2c", "1/3", "2/3", 0.25], ["C", "2a", 0, 0, 0], ["C", "4f", "1/3", "2/3", 0.6082]], "relaxed_in": "optB88-vdW", "starting_structure": "a measured one from the Crystallography Open Database"}, "values": {"bulk_modulus_in_GPa": 236, "shear_modulus_in_GPa": 149, "Young's_modulus_in_GPa": 370}, "notes_on_the_results": {"notes": ["Elastic constants in GPa (atoms relaxed under strains of about 2%, x along a and y in the plane of a and b): C₁₁ = 438, C₁₂ = 148, C₁₃ = 147, C₃₃ = 370, C₄₄ = 170.", "A polycrystal, by Hill's mean: bulk modulus 236 GPa, shear modulus 149 GPa, Young's modulus 370 GPa, Poisson's ratio 0.24.", "A strain moves atoms by up to 0.07 Å, so a constant may depend on the strain's size."]}, "run_times": {"this_calculation": ["The learned potential PET-OMat, finite-difference Hessian to precondition DFT's relaxation, 5 runs (16 atoms): 8 to 11 s each on 4 vCPUs (AMD EPYC), summing to 50 s.", "VASP, optB88-vdW relaxation in a fixed cell for the elastic constants, 5 runs (16 atoms, 972 k-points): from 4.8 min (3 steps) to 25 min (4 steps) on 32 vCPUs, summing to 62 min.", "VASP, optB88-vdW single point for the elastic constants (16 atoms, 972 k-points): 2.3 min on 32 vCPUs (AMD EPYC).", "Together these used 35 vCPU-hours."]}}